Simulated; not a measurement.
{"what": "The passage of one Ru atom through monolayer h-BN with a four-atom hole (one N and its three neighbours).", "series": ["Metals through monolayer h-BN with a four-atom hole (one N and its three neighbours) (the metal changes)", "Ru through openings in monolayer h-BN (the opening changes)"], "method": "Plane-wave PAW DFT in our DFT code, with a smooth cutoff about 510 eV, Gaussian smearing of 0.01 eV, a dipole correction and a search for lower electronic states at each minimum and top. Structures, and every value that names no other method, are from r²SCAN+rVV10 on Γ alone, at its own lattice constant. The values of HSE06+rVV10, rev-vdW-DF2, RPBE are single points at those structures, and not their own minima or saddles. HSE06's rVV10 has our DFT code's own fitted damping. RPBE has no dispersion. The periodic cell is neutral, with one guest, and the sheet free-standing, with no substrate, metal film or field. Energies are static, with no zero-point or thermal terms, and with collinear spin and no spin–orbit coupling.", "search": "The learned potential PET-MAD-S 1.6 proposed the structures: it dropped the atom on up to ten spots of each face (or of one, where they're alike) and put it at 16 random places in the sheet, all within 3.1 Å of the defect's middle, and relaxed 1 way through, of which 1 had its minima relaxed in DFT. The minima and tops given here were then relaxed in r²SCAN+rVV10, with every atom free and the cell fixed, the tops by a climbing elastic band. The atom was also dropped into the widest channel, and straight over the potential's best landing, in r²SCAN+rVV10 itself. The path is the lowest over all those hops, which may be joined through copies by symmetry. Hops that looked far lower than the highest weren't climbed. No path was tried on which the atom stays behind in place of one of the sheet's, so a lower route may exist.", "lab_check": "The barriers are unchecked, as we found no measured one for a metal's passage through a known opening. Against related measurements, mostly on supported sheets or bulk crystals, r²SCAN+rVV10 missed two of our marks. Taking a top under the free atom's energy plus 0.3 eV as passable, it gave 4 of 5 reported outcomes (3 of them inferred with DFT's help), but not the only one that was blocked, Au at bilayer silica. For K on graphene it gave a binding 46% (0.46 eV) stronger, and a height just over 7% lower, than those on graphite, against marks of 25% and 7%. It met our marks on 6 bond lengths in graphene's holes (1.2% off on average; 4 are EXAFS fits of N-doped carbon powders) and on adatoms' sites and magnetism (5 of 6 right, but not Co's site).", "known_errors": "The search can miss a lower path or minimum. A second one, with other random starts and twice the effort, moved 5 of 58 random cases' barriers by over 0.1 eV: one down by 0.4 eV (53%), and four up by 8 to 14%. Another learned potential led DFT to a barrier over 0.1 eV lower in 2 of 27 (by 4 to 5%), and to such a deeper minimum in 1 of 28 (by 7% of its binding). Cells about twice as large moved 10 barriers by 0.05 eV on average (1.5% of their mean, but 45% of the smallest), and their binding energies by up to 7%, though the cases that depend most on the k-mesh weren't among them. In 4 cases VASP, on the same structures, differed by up to 0.02 eV in the barrier (at most 8%) and up to 0.13 eV in the binding energy (29% of that one).", "definitions": "A minimum counts if the guest has pulled none of the sheet's atoms from its place and lies within 3.9 Å of the defect's axis, or else only where no other was found. A landing is the lowest such one that an atom dropped from that side relaxed into, which can lie within the sheet, or at which the proposed paths stopped at over 0.5 Å from the middle on that side, if the way from there has the same top. A barrier is the path's top over that landing, so it leaves out the energy to get away again afterwards. The binding energy is the free atom's and the empty sheet's, less that of the deepest minimum that counts, which needn't lie on the path. A height is over the sheet's middle plane, as that lies about the atom. The solid metal is hcp Ru.", "empty_sheet": {"cell": "B33N35", "unstrained_lattice_constant_A": 2.499, "faces_are_alike": true, "widest_straight_channel_radius_to_the_nuclei_A": 2.3, "buckling_A": 0.0, "cell_moment_muB": {"r²SCAN+rVV10": 0.0, "HSE06+rVV10": 0.0, "rev-vdW-DF2": 0.0, "RPBE": 0.0}, "highest_filled_and_lowest_empty_level_from_the_upper_vacuum_eV": {"r²SCAN+rVV10": [-5.93, -3.62], "HSE06+rVV10": [-6.51, -3.04]}, "about": "This is the lowest form that was found from starts near the plain cut. One whose atoms have hopped to other sites could be lower.", "largest_move_as_the_opening_relaxed_A": 0.48}, "free_atom_moment_muB": {"r²SCAN+rVV10": 4.0, "HSE06+rVV10": 4.0, "rev-vdW-DF2": 4.0, "RPBE": 4.0}, "outcome": "From above the atom relaxes as far as it does from below, so no barrier was found on the way in. What holds it back is the depth of its minimum. In r²SCAN+rVV10 the opening holds the atom 7.8 eV more tightly than the perfect sheet does, so getting away costs more than passing.", "energies": {"barrier_from_above_eV": {"r²SCAN+rVV10": 0.0}, "binding_energy_eV": {"r²SCAN+rVV10": 8.73, "HSE06+rVV10": 8.1, "rev-vdW-DF2": 7.83, "RPBE": 6.62}, "deepest_minimum_over_the_solid_metal_eV": {"r²SCAN+rVV10": -2.06}, "deepest_minimum_over_an_adatom_on_the_perfect_sheet_eV": {"r²SCAN+rVV10": -7.84, "HSE06+rVV10": -7.3, "rev-vdW-DF2": -6.68, "RPBE": -6.27}}, "agreement": {"binding_energy": "The 4 functionals span 2.11 eV (24% of r²SCAN+rVV10's value), and agree on the sign."}, "landing_from_above": {"height_A": -0.0, "nearest_neighbours_A": {"N": [1.93, 1.93]}, "guest_hirshfeld_moment_muB": 2.72, "guest_bader_charge_e": 1.43, "largest_move_of_a_sheet_atom_A": 0.57, "cell_moment_muB": {"r²SCAN+rVV10": 2.0, "HSE06+rVV10": 2.0, "rev-vdW-DF2": 2.0, "RPBE": 2.0}, "highest_filled_and_lowest_empty_level_from_the_upper_vacuum_eV": {"r²SCAN+rVV10": [-5.9, -5.42], "HSE06+rVV10": [-6.36, -5.11]}}, "structures": {"about": "Cartesian positions in Å, from r²SCAN+rVV10, of the guest and of 24 of the sheet's atoms about its way.", "cell": [[14.996, 0.0, 0.0], [-7.498, 12.987, 0.0], [0.0, 0.0, 14.0]], "empty": ["B -2.51 2.80 0.00", "N -1.40 1.83 0.00", "B 1.17 -3.57 0.00", "N 2.45 -4.28 0.00", "N 0.89 -2.13 0.00", "N 2.29 0.29 0.00", "B 0.00 2.41 0.00", "N 1.40 1.83 0.00", "N 0.00 4.07 0.00", "B 3.66 -3.52 0.00", "B 2.09 -1.20 0.00", "N 3.52 -2.03 0.00", "B 3.68 0.77 0.00", "B 2.51 2.80 0.00", "N 3.78 2.18 0.00", "N -2.45 -4.28 0.00", "N -3.52 -2.03 0.00", "B -3.68 0.77 0.00", "N -2.29 0.29 0.00", "N -3.78 2.18 0.00", "B -1.17 -3.57 0.00", "N 0.00 -4.37 0.00", "B -2.09 -1.20 0.00", "N -0.89 -2.12 0.00"], "landing_from_above": ["Ru 0.00 -0.71 0.00", "B -2.50 2.87 0.15", "N -1.23 2.25 0.33", "B 1.24 -3.60 -0.01", "N 2.49 -4.32 0.00", "N 1.28 -2.15 -0.03", "N 2.41 -0.02 0.07", "B 0.00 2.85 0.00", "N 1.23 2.26 -0.34", "N 0.00 4.33 0.00", "B 3.75 -3.61 0.01", "B 2.54 -1.43 0.01", "N 3.77 -2.17 0.00", "B 3.66 0.71 0.01", "B 2.50 2.87 -0.15", "N 3.73 2.15 -0.05", "N -2.49 -4.32 -0.01", "N -3.76 -2.17 0.00", "B -3.66 0.71 -0.01", "N -2.41 -0.02 -0.08", "N -3.73 2.15 0.05", "B -1.24 -3.60 0.00", "N 0.00 -4.33 0.00", "B -2.54 -1.42 -0.02", "N -1.28 -2.15 0.02"]}, "run_times": ["relaxation with r²SCAN+rVV10 in our DFT code (2 atoms): 4 s on 8 vCPUs (AMD EPYC).", "starting structures, relaxed by the learned potential PET-MAD-S 1.6 (68 atoms): 63 s on 4 vCPUs (AMD EPYC).", "r²SCAN+rVV10 relaxations in our DFT code, with searches for lower electronic states, 23 runs (68 to 69 atoms): 26 to 439 s each on 16 vCPUs (AMD EPYC, Intel Xeon).", "a search for resting places and paths, by the learned potential PET-MAD-S 1.6 (69 atoms): 125 s on 8 vCPUs (AMD EPYC).", "single points in our DFT code, with searches for lower electronic states, by r²SCAN+rVV10, rev-vdW-DF2, RPBE, 3 runs (1 to 69 atoms): 44 to 130 s each on 16 vCPUs (AMD EPYC).", "HSE06+rVV10 single point in our DFT code, started from r²SCAN+rVV10's, with searches for lower electronic states, 3 runs (1 to 69 atoms): 16 to 34 s each on one H200.", "r²SCAN+rVV10 relaxation of the solid metal in our DFT code (2 atoms): 12 s on 8 vCPUs (AMD EPYC)."]}